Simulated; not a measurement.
{"formula": "Ti2Ga3Al", "space_group": "Cmmm", "property": "orbital make-up of the electronic states", "method": {"name": "r²SCAN, with Löwdin's projections of the states", "program": "our DFT code", "known_error": "In our tests on 61 crystals, our DFT code and VASP agreed within 0.05 eV on a centre and 1 point on a share nine times in ten, but another choice of orbitals often changes a share by 10 to 60% of itself, and typically moves a centre by 0.1 eV, or by 0.3 for an early metal's d and 0.7 for a metal's p."}, "notes": ["Our DFT code projects the states on free atoms' orbitals, made orthogonal by Löwdin's method, and our own script averages over energy, so counts and shares are approximate.", "A shell's centre is the mean energy of the middle 80% of its filled states, over all its element's atoms, and its marks are the means around their 10% and 90% points. Its count includes its share of the bonds, so a formally empty shell has one too.", "Energies are from the Fermi level, and states are counted down to −17 eV. A shell may have gaps between its marks, so its centre is a mean and needn't be a level. Weight in a distant band can pull a mark far out, and the centre too.", "Densities of states are of both spins, and are converged to about 5%, except beside narrow peaks and in dips. Those at the Fermi level are averaged over about 0.1 eV, so beside a steep edge they take in its tail.", "The rest of the states lies in shells that aren't named, such as most elements' outer s, or in no orbital, as between the atoms. Most metals' empty p shells aren't projected on, so their neighbours' counts and shares take in part of that weight."], "structure": {"cell": {"a": 3.826, "b": 12.141, "c": 3.978}, "sites": [["Ti", "4i", 0, 0.3456, 0], ["Ga", "2a", 0, 0, 0], ["Ga", "4j", 0, 0.1746, 0.5], ["Al", "2c", 0.5, 0, 0.5]], "relaxed_in": "r²SCAN", "starting_structure": "a calculated one from the Alexandria database"}, "values": {"filled_shells": {"Ti 3d": {"electrons_per_atom": 3.1, "centre_eV": -1.77, "lower_mark_eV": -5.0, "upper_mark_eV": -0.3}, "Ga 4s": {"electrons_per_atom": 1.0, "centre_eV": -6.98, "lower_mark_eV": -10.2, "upper_mark_eV": -2.8}, "Ga 4p": {"electrons_per_atom": 2.3, "centre_eV": -3.8, "lower_mark_eV": -8.3, "upper_mark_eV": -1.1}, "Al 3p": {"electrons_per_atom": 2.1, "centre_eV": -4.3, "lower_mark_eV": -9.3, "upper_mark_eV": -1.1}}, "states_at_the_fermi_level_per_eV_per_atom": 0.36, "mean_states_per_eV_per_atom_in_ranges_from_the_fermi_level": {"−1.5 to 0 eV": 0.49, "−0.3 to 0 eV": 0.48, "0 to 0.3 eV": 0.29, "0 to 1.5 eV": 0.62}, "shares_at_the_fermi_level_percent": {"Ti 3d": 72, "Ga 4p": 15, "Al 3p": 5, "Ga 4s": 4, "the rest": 5}, "states_at_the_fermi_level_per_eV_per_atom_of_its_element": {"Ti 3d": 0.76, "Ga 4s": 0.025, "Ga 4p": 0.1, "Al 3p": 0.12}}, "ground_state": {"method": "r²SCAN", "program": "our DFT code", "energy_above_hull_meV_per_atom": 5, "magnetic_order": "none"}, "notes_on_the_results": {"notes": ["Within 1.5 eV of the Fermi level the density of states, per eV and atom and averaged over about 0.1 eV, is highest (1.06) at the upper end of that range. Within 1.5 eV of the Fermi level it is lowest (0.28) at +0.20 eV."]}, "run_times": {"this_property": ["Our DFT code, r²SCAN single point with density of states (6 atoms, 900 k-points, 5,508-point k-mesh for the density of states): 18 s on 16 vCPUs (AMD EPYC)."]}}